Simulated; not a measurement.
{"formula": "Ba2SnS4", "space_group": "P2_1/c", "property": "surface energy and band edges", "of": {"face": "(1 0 -1)", "termination": "2 S, with S at 0.87 Å beneath it as cut"}, "method": {"name": "r²SCAN+rVV10 on a slab, with HSE06 for the band edges that are marked so", "program": "dft", "known_error": "In our tests on ten faces, ionisation energies were on average 0.4 eV off in HSE06 and 0.8 in r²SCAN, and up to 1.1 and 1.7 too low (MgO), and seven faces' affinities 0.3 and 0.4 eV off on average, and up to 0.9 and 1.2; the surface energy is untested."}, "notes": ["The cut breaks 12.0 Ba–S (3.07 to 3.46 Å) bonds per nm², for the two new faces together.", "The slab is bare and stoichiometric. A learned potential (PET-OMat) chose its cut and starting positions, from which r²SCAN+rVV10 relaxed it, with its middle held. A reconstruction may have been missed.", "The values leave out spin–orbit coupling.", "The remaining notes are on the crystal's structure and ground state.", "The gap in r²SCAN+rVV10 is typically 20 to 30% too narrow, by our tests."], "values": {"surface_energy_J_per_m2": 0.48, "ionisation_energy_eV": 6.11, "electron_affinity_eV": 3.68, "ionisation_energy_hse06_eV": 6.47, "electron_affinity_hse06_eV": 3.44, "gap_at_face_eV": 2.42, "tensile_surface_stress_averaged_over_directions_N_per_m": 0.6, "outer_atoms_move_out_from_slab_middle_A": {"S": {"least": -0.11, "greatest": 0.07}}}, "structure": {"cell": {"a": 8.543, "b": 8.488, "c": 11.998, "beta": 112.59}, "sites": [["Ba", "4e", 0.0434, 0.2018, 0.3519], ["Ba", "4e", 0.4289, 0.1264, 0.1653], ["Sn", "4e", 0.2991, 0.6871, 0.9901], ["S", "4e", 0.0885, 0.6142, 0.4422], ["S", "4e", 0.2425, 0.0167, 0.6089], ["S", "4e", 0.2711, 0.5979, 0.7944], ["S", "4e", 0.4291, 0.1931, 0.9026]], "relaxed_in": "r²SCAN+rVV10", "starting_structure": "a calculated one from the Materials Project", "slab": {"atoms": 84, "thickness_A": 24.2, "surface_cell": {"a": 8.49, "b": 11.76, "gamma": 90.0}}}, "ground_state": {"method": "r²SCAN+rVV10", "program": "dft", "energy_above_hull_meV_per_atom": 0, "magnetic_order": "none"}, "run_times": {"this_property": ["The learned potential PET-OMat, first guess at the structure, which DFT may not use (28 atoms): 10 s on 4 vCPUs (AMD EPYC).", "The learned potential PET-OMat, screening and relaxations of candidate slabs, 3 runs (at most 128 atoms): from 68 s (1 face) to 12 min (15 faces) on 16 vCPUs (AMD EPYC), summing to 15 min.", "r²SCAN+rVV10 relaxation in a fixed cell, 6 runs (4 k-points, cell with vacuum): from 40 s (56 atoms, 5 steps) to 77 s (84 atoms, 6 steps) on 16 vCPUs (AMD EPYC), summing to 6.0 min.", "r²SCAN+rVV10 single point, 12 runs: from 9 s (28 atoms, 18 k-points) to 51 s (84 atoms, 4 k-points, cell with vacuum) on 16 vCPUs (AMD EPYC), summing to 5.0 min.", "r²SCAN+rVV10 single point with band energies, 5 runs: from 9 s (28 atoms, 12 k-points, bands at 1 k-point) to 2.1 min (84 atoms, 4 k-points, bands at 14 k-points, cell with vacuum) on 16 vCPUs (AMD EPYC), summing to 6.3 min.", "HSE06 single point (28 atoms, 12 k-points): 24 s on 32 vCPUs (AMD EPYC).", "HSE06 single point, 3 runs (56 atoms, cell with vacuum): from 79 s (2 k-points) to 2.3 min (4 k-points) on 16 vCPUs (AMD EPYC), summing to 5.8 min.", "Together these used 10 vCPU-hours.", "These runs were for 3 cuts of its faces together."]}}